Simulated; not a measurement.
{"film": "amorphous In–Ga–Zn oxide (In:Ga:Zn = 3:1:2)", "defect": "an oxygen vacancy", "method": "Plane-wave PAW DFT in VASP 6.6.1, with the potentials In_d, Ga_d_GW, Zn, O and H, at 450 eV, in a periodic amorphous cell of about 72 metal atoms, made self-consistent at the one k-point (¼, ¼, ¼). Each run begins with a rough one in PBEsol, which in a charged cell gives a BRMIX warning, as it starts from neutral atoms. Every run is a single point at a structure that r²SCAN relaxed in our DFT code, in a cell that a learned potential had quenched. A defect's structure is a minimum from a search about one site. It needn't be the lowest there, nor its charge the stable one. The cell has one defect for about 100 O, and a uniform background cancels any charge. Its O are matched to the perfect film's by the least movement, which also names any vacant site, and a distance from the defect is from the nearest of that site and its H. The O K edge is the absorption of X-rays by one O's 1s electron, in the dipole approximation, as the mean of three polarisations. The cell is made self-consistent, without spin, with a whole 1s electron or half of one taken from that O and from the cell, in the meta-GGA r²SCAN or LAK. With that density held, the empty levels are found at four special k-points. A line's energy is its level, plus the cost in total energy of the whole hole in the same functional, plus one constant for each method, which puts crystalline ZnO's highest peak at 537.6 eV, the median of seven published spectra, which span 1.1 eV. Lines are Gaussians, 1 eV wide at half height, and there are no vibrations or excitations of a second electron. Everything is for 528 to 548 eV. The edge is where the cross-section first reaches 0.25 Mb, the mean energy is weighted by it, and a peak is a maximum that stands out by 3% of the highest. An initial-state shift is the depth of r²SCAN's 1s level with no hole, less the mean in the perfect cell. For that, the levels of the half of the atoms that lie furthest from the defect are aligned with the perfect cell's. The O is the hydroxyl's, or at a vacancy the one within 4 Å whose level the vacancy changes most, up or down. It's compared with the O at the same site of the perfect film. A film's spectrum would be the mean over all its O. In, Ga and Zn count as bonded to O within 2.65, 2.35 and 2.5 Å, and to H within 2.45, 2.2 and 2.25, and H to O within 1.3.", "film's_making": "The film is modelled by 7 cubic, periodic and stoichiometric cells of 168 atoms, with no surface and no hydrogen of their own. A learned potential cooled each from a melt, at 10 K/ps from 1,900 to 700 K, at no pressure. 1 more of this film's cells was dropped for beginning to crystallise. r²SCAN relaxed the cells to zero pressure, though a cube keeps a shear stress of about 1 GPa, and aged them: it put a vacancy (neutral, and +2) or a proton at each O, or a hydride beside each metal atom, relaxed, undid that and relaxed again, and kept any form that was over 0.04 eV lower with no O–O or metal–metal bond. A wider search can still find lower ones. A sputtered or ALD film isn't made so, and its structure may differ.", "known_errors": "At three sites in r²SCAN with a whole hole, a 3×3×3 mesh in place of the four k-points changed the cross-section by 1% on average, and moved the edge and peaks by at most 0.1 eV, though a faint peak can come or go. No larger cell was tried, and no second code has repeated a spectrum.", "lab_check": "Six measured peaks of crystalline β-Ga₂O₃, In₂O₃ and Mg(OH)₂ were compared with our nearest ones. On the scale that we had fixed beforehand, from the highest peaks of ZnO and MgO, r²SCAN's with a whole hole were 1.0 eV off on average, or 30% of the peaks' spacing, which misses our bar of 15%. That matched different peaks of MgO, so after seeing the spectra we set the scale here on ZnO alone. On it the miss is 0.5 eV (15%) with a whole hole in either functional, which is no fresh test. Half a hole does as well on the oxides, but gives no separate first peak in the hydroxide. The heights weren't checked, and we found no measured spectrum of a film like these or of a defect.", "series": "O K edges: oxygen vacancies in amorphous In–Ga–Zn oxide (In:Ga:Zn = 3:1:2)", "cell": {"name": "cell 4, site 73", "atoms_with_no_defect": "In36 Ga12 Zn24 O96", "side_Å": 12.93, "film's_density_g/cm³": 6.19}, "charge": "0", "metals_about_the_vacant_site_in_the_perfect_film": "In2GaZn", "atoms_within_4_Å_of_the_defect_or_described_below,_by_their_numbers_in_this_cell,_xyz_in_Å": "the vacant site: 0.00 0.00 0.00; In 24: 1.53 -0.11 0.02; In 3: -0.88 0.75 -1.24; Ga 45: -1.10 0.96 1.77; O 155: -2.38 0.88 0.43; O 96: -0.46 -0.62 2.48; O 131: 0.14 2.25 1.57; O 156: -2.03 -0.98 -1.76; Zn 49: -1.34 -2.49 -0.78; O 161: 0.38 -3.01 -0.26; O 153: 0.59 2.64 -1.56; O 137: 2.33 0.37 2.07; O 141: 2.81 -1.65 0.07; O 87: -0.29 0.73 -3.30; Ga 47: 0.32 3.40 0.11; O 76: 2.76 0.15 -2.02; O 148: -2.63 -2.36 0.77; Zn 57: -3.64 -0.82 -0.10; O 152: -2.24 2.30 -1.99; Zn 67: -1.02 -1.00 -3.55; In 33: 1.42 -1.00 3.52; In 31: -2.01 -1.99 2.80", "about_this_form": ["The perfect film here is a lower form of the cell, to which the search for this defect led.", "The film doesn't go back once this defect is undone, so its changes include a lasting rearrangement."], "O": "atom 87", "is": "the most changed O within 4 Å", "neighbours_(and_how_many_O_each_metal_has)": "Zn at 1.89 Å (4 O), In at 2.06 Å (5 O), In at 2.14 Å (5 O), In at 2.52 Å (6 O)", "from_the_defect_Å": 3.4, "in_the_perfect_film": "Zn at 1.90 Å (4 O), In at 2.03 Å (6 O), In at 2.05 Å (6 O)", "moved_from_there_Å": 0.53, "initial-state_shift_in_r²SCAN_eV": -0.11, "of_which_the_change_from_the_perfect_film_eV": 0.56, "absorption_in_the_perfect_film": {"cross-section_in_Mb_at_every_0.5_eV_from_528_eV": {"r²SCAN, whole hole": "0.00 0.00 0.00 0.00 0.02 0.06 0.12 0.23 0.40 0.67 0.95 0.91 0.63 0.48 0.50 0.54 0.58 0.66 0.74 0.73 0.74 0.82 0.88 0.85 0.75 0.68 0.62 0.49 0.40 0.35 0.30 0.26 0.25 0.24 0.25 0.27 0.27 0.26 0.26 0.28 0.33", "r²SCAN, half a hole": "0.00 0.00 0.01 0.02 0.05 0.09 0.16 0.25 0.39 0.64 0.95 0.96 0.71 0.56 0.54 0.55 0.61 0.72 0.79 0.77 0.79 0.88 1.00 1.06 1.03 0.99 0.86 0.69 0.57 0.47 0.39 0.34 0.30 0.30 0.31 0.30 0.29 0.29 0.30 0.34 0.38", "LAK, whole hole": "0.00 0.00 0.00 0.01 0.02 0.06 0.13 0.25 0.43 0.69 0.93 0.89 0.62 0.48 0.51 0.54 0.57 0.64 0.71 0.72 0.73 0.80 0.84 0.80 0.70 0.63 0.59 0.49 0.40 0.35 0.29 0.25 0.24 0.24 0.25 0.26 0.26 0.25 0.25 0.28 0.33"}, "peaks_in_eV_(and_Mb)": {"r²SCAN, whole hole": "533.2 (0.98), 539.1 (0.88)", "r²SCAN, half a hole": "533.2 (1.01), 539.4 (1.06)", "LAK, whole hole": "533.2 (0.96), 539.0 (0.84)"}, "edge_eV": {"r²SCAN, whole hole": 531.58, "r²SCAN, half a hole": 531.51, "LAK, whole hole": 531.51}, "mean_energy_eV": {"r²SCAN, whole hole": 538.3, "r²SCAN, half a hole": 538.56, "LAK, whole hole": 538.23}}, "absorption_with_the_defect": {"cross-section_in_Mb_at_every_0.5_eV_from_528_eV": {"r²SCAN, whole hole": "0.00 0.00 0.00 0.00 0.01 0.03 0.10 0.26 0.50 0.69 0.78 0.88 0.89 0.73 0.63 0.60 0.59 0.61 0.65 0.75 0.74 0.67 0.61 0.57 0.56 0.59 0.56 0.44 0.37 0.36 0.37 0.33 0.30 0.30 0.33 0.36 0.40 0.44 0.48 0.48 0.44", "r²SCAN, half a hole": "0.00 0.00 0.00 0.01 0.03 0.08 0.16 0.33 0.54 0.70 0.83 0.97 0.91 0.76 0.68 0.67 0.70 0.72 0.83 0.89 0.85 0.80 0.74 0.71 0.75 0.78 0.65 0.52 0.48 0.49 0.44 0.37 0.34 0.35 0.38 0.42 0.47 0.51 0.52 0.50 0.46", "LAK, whole hole": "0.00 0.00 0.00 0.00 0.01 0.05 0.12 0.29 0.52 0.67 0.75 0.88 0.88 0.71 0.60 0.58 0.58 0.58 0.63 0.73 0.71 0.63 0.57 0.53 0.53 0.55 0.53 0.44 0.37 0.36 0.37 0.33 0.30 0.30 0.33 0.36 0.39 0.44 0.47 0.47 0.43"}, "peaks_in_eV_(and_Mb)": {"r²SCAN, whole hole": "533.8 (0.91), 537.7 (0.77), 540.6 (0.59), 547.2 (0.49)", "r²SCAN, half a hole": "533.6 (0.98), 537.4 (0.89), 540.4 (0.78), 546.9 (0.52)", "LAK, whole hole": "533.7 (0.91), 537.6 (0.74), 540.6 (0.56), 547.2 (0.48)"}, "edge_eV": {"r²SCAN, whole hole": 531.48, "r²SCAN, half a hole": 531.28, "LAK, whole hole": 531.4}, "mean_energy_eV": {"r²SCAN, whole hole": 538.62, "r²SCAN, half a hole": 538.68, "LAK, whole hole": 538.6}}, "change_from_the_perfect_film_eV": {"edge": {"r²SCAN, whole hole": -0.1, "r²SCAN, half a hole": -0.23, "LAK, whole hole": -0.11}, "mean energy": {"r²SCAN, whole hole": 0.33, "r²SCAN, half a hole": 0.12, "LAK, whole hole": 0.37}}, "run_times": ["r²SCAN ground state, with core levels and field gradients, in VASP, 2 runs (167 to 168 atoms): 607 to 645 s each on 16 vCPUs (AMD EPYC, Intel Xeon).", "r²SCAN single point with a core hole, and its absorption at that density, in VASP, 2 runs (167 to 168 atoms): 2,129 to 2,309 s each on 16 vCPUs (Intel Xeon).", "r²SCAN single point with half a core hole, and its absorption at that density, in VASP, 2 runs (167 to 168 atoms): 1,443 to 1,812 s each on 16 vCPUs (AMD EPYC).", "LAK single point with a core hole, and its absorption at that density, in VASP, 2 runs (167 to 168 atoms): 1,760 to 2,355 s each on 16 vCPUs (AMD EPYC, Intel Xeon).", "LAK ground state, with core levels and field gradients, in VASP, 2 runs (167 to 168 atoms): 699 to 1,193 s each on 16 vCPUs (AMD EPYC)."]}